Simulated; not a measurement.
{"formula": "YAlO3", "space_group": "Imma", "property": "orbital make-up of the electronic states", "method": {"name": "r²SCAN, with Löwdin's projections of the states", "program": "our DFT code", "known_error": "In our tests on 61 crystals, our DFT code and VASP agreed within 0.05 eV on a centre and 1 point on a share nine times in ten, but another choice of orbitals often changes a share by 10 to 60% of itself, and typically moves a centre by 0.1 eV, or by 0.3 for an early metal's d and 0.7 for a metal's p."}, "notes": ["Our DFT code projects the states on free atoms' orbitals, made orthogonal by Löwdin's method, and our own script averages over energy, so counts and shares are approximate.", "A shell's centre is the mean energy of the middle 80% of its filled states, over all its element's atoms, and its marks are the means around their 10% and 90% points. Its count includes its share of the bonds, so a formally empty shell has one too.", "What a shell has below the lowest energy that is counted, as in the 2s bands of N, O and F, is left out, so its count can be short.", "Energies are from the valence-band top, and states are counted down to −12 eV. A shell may have gaps between its marks, so its centre is a mean and needn't be a level. Weight in a distant band can pull a mark far out, and the centre too.", "The shares of the highest filled and the lowest empty state are means over any states that are degenerate with them. Those within 0.3 eV can differ, since a flatter band nearby can outweigh that state.", "The rest of the states lies in shells that aren't named, such as most elements' outer s, or in no orbital, as between the atoms. Most metals' empty p shells aren't projected on, so their neighbours' counts and shares take in part of that weight.", "The d shell of Y is wide enough to take in part of the neighbours' states, so its weight in the filled states can be too high.", "The remaining notes are on the crystal's structure and ground state.", "The gap in r²SCAN is typically 20 to 30% too narrow, by our tests."], "caution": "The crystal's structure or ground state is in some doubt; see the notes after the results.", "values": {"filled_shells": {"Y 4d": {"electrons_per_atom": 1.2, "centre_eV": -2.62, "lower_mark_eV": -4.8, "upper_mark_eV": -0.7}, "Al 3p": {"electrons_per_atom": 0.7, "centre_eV": -3.86, "lower_mark_eV": -5.4, "upper_mark_eV": -1.9}, "O 2p": {"electrons_per_atom": 5.1, "centre_eV": -2.19, "lower_mark_eV": -4.8, "upper_mark_eV": -0.5}}, "shares_within_0.3_eV_of_the_valence_band_top_percent": {"O 2p": 95, "Y 4d": 3, "the rest": 2}, "shares_within_0.3_eV_of_the_conduction_band_bottom_percent": {"Y 4d": 84, "O 2p": 8, "the rest": 8}, "shares_of_the_highest_filled_state_percent": {"O 2p": 98, "the rest": 1}, "shares_of_the_lowest_empty_state_percent": {"Y 4d": 84, "O 2p": 7, "the rest": 8}}, "structure": {"cell": {"a": 5.203, "b": 7.416, "c": 5.243}, "sites": [["Y", "4e", 0, 0.25, 0.487], ["Al", "4a", 0, 0, 0], ["O", "4e", 0, 0.25, 0.9121], ["O", "8g", 0.25, 0.0483, 0.25]], "relaxed_in": "r²SCAN", "starting_structure": "a guess, made by putting other elements into another crystal's structure, and relaxing or resizing it with learned potentials"}, "ground_state": {"method": "r²SCAN", "program": "our DFT code", "energy_above_hull_meV_per_atom": 25, "magnetic_order": "none"}, "notes_on_the_results": {"notes": ["The remaining notes are on the crystal's structure and ground state.", "The crystal lies 25 meV per atom above another structure of this formula, one from the Materials Project in space group Pnma."]}, "run_times": {"this_property": ["Our DFT code, r²SCAN single point with density of states (10 atoms, 7×7×7 k-mesh, 15×15×15 k-mesh for the density of states): 12 s on 16 vCPUs (AMD EPYC)."]}}